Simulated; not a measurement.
{"property": "formation energy and charge levels of a defect in a 2D semiconductor or insulator", "host": "monolayer MoSe₂ (2H)", "formula": "MoSe2", "defect": "Au on a site of Se", "symbol": "Au_Se", "series": ["Atoms on a site of Se, in monolayer MoSe₂, with what is put in changing", "Monolayers with Au on the site of an anion, with the host changing"], "method": "Plane-wave PAW DFT in our DFT code, on a free-standing monolayer that repeats only in its plane, with no symmetry and no vibrations. r²SCAN+rVV10 made 58 rough relaxations in a cell of 48 sites at one k-point, from different sites, remade bonds, random moves and net spins, and from the lowest neutral shapes among 120 relaxations in the learned potential PET-MAD and in another. r²SCAN+rVV10 relaxed the lowest few at each charge in the main cell of 108 sites at Γ, and HSE06, which has no dispersion here, relaxed the lowest few of those, and each charge's shape at the next. r²SCAN+rVV10 also tried HSE06's lowest. rev-vdW-DF2 relaxed only r²SCAN+rVV10's lowest, or failing that HSE06's. Each of these three functionals has its own lattice, which is held. Forces were brought under 0.025 eV/Å. The charges from −2 to +2 were tried. The screened hybrid is a single point on HSE06's structure. It is r²SCAN with a share of exact exchange that follows the sheet's calculated screening, from 6% at short range to 100% at long range. Spin–orbit coupling is only in the values that name it, which are single points with any moment along the normal. Each listed charge's lowest state in the main cell was tested by our DFT code's search for lower electronic states. A charged cell is corrected to a lone defect by our own form of the dielectric-slab correction (after Komsa and others, Phys. Rev. X 4, 031044), with r²SCAN+rVV10's static polarisabilities and the far atoms' potentials.", "lab_check_and_known_error": "This kind missed its lab check for levels, sites and ionisation energies, and passed it for the type of doping. The levels were measured by tunnelling in Mo and W dichalcogenides on substrates, while these sheets are free, and are themselves uncertain by 0.1 to 0.35 eV. With spin–orbit shifts added, HSE06's one-electron levels missed 21 measured depths by 0.30 eV on average (14% of the gap, against a mark of 10%), mostly by being shallower, and ordered 87% of clearly different pairs rightly. Its charge transition levels missed 12 by 0.29 eV (15%), the screened hybrid's by 0.27 (14%), and both ordered only 55% rightly. HSE06 had the measured type of doping in 24 of 26 cases, and the site, shape or spin in 10 of 14, some of them measured on thicker crystals, and two hosts' ionisation energies missed by 3% on average. Before doubtful measurements were set aside those were 25 of 29, 10 of 15 and, for three hosts, 6%. No formation energy was checked against a measurement. In r²SCAN+rVV10, and mostly in Mo and W dichalcogenides, a cell about twice as large moved formation energies and levels by 0.02 eV on average (under 1% of the mean energy or gap), though a shallow carrier's can move by 0.2. In that functional VASP repeated 49 formation energies to 0.02 eV on average (0.7% of their mean size), and 99 levels to under 0.01 eV (0.3% of the gap). In 59 cases from across this kind, a search with three times the starts found an HSE06 state that was over 0.1 eV lower (4% of a typical gap) at 10 of 195 charges, by up to 0.85 eV, though at none in a Mo or W dichalcogenide.", "definitions": "A defect counts as named while its guests stay near their sites and no other atom leaves its own by most of a bond. Other defects of the same atoms, such as swaps, weren't searched in full. Charge transition levels are thermodynamic, between the lowest shapes and spins found at each charge, and include the weakly screened energy of charging a sheet in vacuum. Of the band gaps, only the screened hybrid's and G₀W₀'s have that energy too, so a level just beyond another method's edge (a negative depth) can be inside a free sheet's gap. The screened hybrid's depths can be a few tenths of an eV too large, as its gap is mostly wider than G₀W₀'s and lacks spin–orbit coupling. A substrate or a dielectric would narrow the gap, and make donors and acceptors shallower. A carrier spreads over the cell if its mean weight on the outer half of the atoms is over 60% of that on all. A charge that is only such a carrier isn't counted, and a method that doesn't hold a charge has no value for its levels. A defect that is positive at mid-gap acts as a donor, and one that is negative as an acceptor, while a neutral one may still be a deep trap. There two charges are given where a level lies within 0.1 eV, and a neutral defect's spread carrier counts as given up. The screening length is 2π times the in-plane polarisability. One-electron levels are Kohn–Sham eigenvalues above that method's valence band, aligned by the far atoms with no charge correction. They're among the ten bands on either side of the last filled one, less those that spread over the cell. Without spin or spin–orbit coupling each holds two electrons. HSE06's solid reservoirs have r²SCAN+rVV10's cells, which are scaled to its own minimum unless they hold layers, chains or molecules. In a limit that is rich in one of the host's elements, the monolayer sets the other's, and no further compound is considered. A method in which the monolayer is unstable against its elements has no such limits. Heights count from the bent sheet, and nearest atoms are in Å from the defect's middle, with z along the normal. Moments are Hirshfeld's. A small v is a vacancy.", "notes": ["At the charge +2, r²SCAN+rVV10 didn't hold a further hole at the defect.", "In HSE06 the level to the charge -2 lies well inside the conduction band, and isn't listed."], "host_values": {"lattice_constants_Å": {"HSE06": [3.281], "r²SCAN+rVV10": [3.304], "rev-vdW-DF2": [3.304]}, "bonds_in_HSE06_Å": {"Mo–Se": [2.51]}, "band_gap_eV": {"HSE06": 1.98, "screened hybrid": 2.44, "r²SCAN+rVV10": 1.57, "rev-vdW-DF2": 1.49, "r²SCAN+rVV10 with spin–orbit coupling": 1.46, "G₀W₀ from r²SCAN, on HSE06's structure": 2.18}, "valence_band_from_the_vacuum_eV": {"HSE06": -5.72, "screened hybrid": -5.99, "r²SCAN+rVV10": -5.58, "rev-vdW-DF2": -5.53, "r²SCAN+rVV10 with spin–orbit coupling": -5.48}, "static_screening_length_in_r²SCAN+rVV10_Å": 49.5, "carriers_trapped_by_the_perfect_sheet": {"about": "In the same cells and methods, the sheet with no defect was searched for a pair of holes or of electrons that traps itself, from joined atoms and broken bonds, and in HSE06 for a single carrier, from a few distortions. A positive depth means that they are lower trapped than in the band, and a negative one that the state is metastable. No barrier to trapping was calculated, and none of this was checked against a measurement.", "states": [{"carriers": "an electron", "structure_in_HSE06": "No bond is made or broken. The largest moment is 0.53 μB, on Mo.", "transition": "(0/-1)", "below_the_conduction_band_eV": {"HSE06": -0.29, "screened hybrid": -0.07}}]}, "formation_energy_eV_per_formula_unit": {"HSE06": -2.31, "r²SCAN+rVV10": -2.05, "rev-vdW-DF2": -1.85}}, "formation_energy_when_neutral_eV": {"from fcc Au and solid Se (P3_121)": {"HSE06": 3.1, "r²SCAN+rVV10": 3.23, "rev-vdW-DF2": 2.96}, "on the two limits": "They are lower bounds, since a guest's own compounds with the host's elements may form first, which can raise them by several eV.", "Mo-rich, with Au from fcc Au": {"HSE06": 1.95, "r²SCAN+rVV10": 2.21, "rev-vdW-DF2": 2.04}, "Se-rich, with Au from fcc Au": {"HSE06": 3.1, "r²SCAN+rVV10": 3.23, "rev-vdW-DF2": 2.96}}, "charge_with_the_Fermi_level_at_mid_gap": {"HSE06": "0", "screened hybrid": "0", "r²SCAN+rVV10": "0", "rev-vdW-DF2": "0"}, "charges_stable_within_the_gap": {"HSE06": [1, 0, -1], "screened hybrid": [1, 0, -1]}, "charge_transition_levels": [{"transition": "(+1/0)", "from_the_vacuum_eV": {"HSE06": -5.02, "screened hybrid": -5.02, "r²SCAN+rVV10": -5.04, "rev-vdW-DF2": -5.02, "r²SCAN+rVV10 with spin–orbit coupling": -5.05}, "above_the_valence_band_eV": {"HSE06": 0.7, "screened hybrid": 0.97, "r²SCAN+rVV10": 0.54, "rev-vdW-DF2": 0.52, "r²SCAN+rVV10 with spin–orbit coupling": 0.43}, "below_the_conduction_band_eV": {"HSE06": 1.28, "screened hybrid": 1.47, "r²SCAN+rVV10": 1.03, "rev-vdW-DF2": 0.98, "r²SCAN+rVV10 with spin–orbit coupling": 1.03}}, {"transition": "(0/-1)", "from_the_vacuum_eV": {"HSE06": -4.22, "screened hybrid": -4.19, "r²SCAN+rVV10": -4.22, "rev-vdW-DF2": -4.17, "r²SCAN+rVV10 with spin–orbit coupling": -4.21}, "above_the_valence_band_eV": {"HSE06": 1.5, "screened hybrid": 1.8, "r²SCAN+rVV10": 1.36, "rev-vdW-DF2": 1.37, "r²SCAN+rVV10 with spin–orbit coupling": 1.27}, "below_the_conduction_band_eV": {"HSE06": 0.47, "screened hybrid": 0.64, "r²SCAN+rVV10": 0.21, "rev-vdW-DF2": 0.12, "r²SCAN+rVV10 with spin–orbit coupling": 0.2}}], "agreement_of_the_methods": "HSE06, r²SCAN+rVV10 and rev-vdW-DF2 agree on the sign of the formation energy from the elements, and span 0.27 eV, or 8% of the largest. HSE06, screened hybrid, r²SCAN+rVV10 and rev-vdW-DF2 agree on its charge at mid-gap. From the vacuum, the 4 functionals' (+1/0) levels span 0.02 eV, or 1% of HSE06's gap. From the vacuum, the 4 functionals' (0/-1) levels span 0.05 eV, or 3% of HSE06's gap.", "states": [{"charge": 1, "method": "HSE06", "net_spin_μB": 0, "structure": "One Au lies 0.31 Å outwards from a site of Se, with 3 Mo at 2.74 Å.", "Bader_charges_e": ["Au -0.23"], "one_electron_levels_in_the_gap_eV": {"HSE06": ["1.34 (×2): empty, 64% on Mo, 26% on Se, 11% on Au"], "r²SCAN+rVV10 with spin–orbit coupling": ["0.77 (×2): empty", "0.87 (×2): empty"]}, "charge_correction_eV": 0.75, "nearest_atoms": ["Au 0.00 0.00 1.94", "Mo 0.00 -1.90 -0.04", "Mo -1.64 0.95 -0.04", "Mo 1.64 0.95 -0.04", "Se -3.25 0.00 1.63", "Se 1.62 -2.81 1.64", "Se 3.25 0.00 1.64", "Se 1.62 2.81 1.64", "Se -1.63 -2.81 1.64", "Se -1.63 2.81 1.64", "Se 0.00 0.00 -1.66"]}, {"charge": 0, "method": "HSE06", "net_spin_μB": 1, "structure": "One Au lies 0.29 Å outwards from a site of Se, with 3 Mo at 2.72, 2.75 and 2.77 Å.", "largest_moments_μB": ["Mo 0.53", "Mo 0.44", "Mo -0.12", "Au 0.08"], "Bader_charges_e": ["Au -0.27"], "one_electron_levels_in_the_gap_eV": {"HSE06": ["0.67: up, filled, 63% on Mo, 27% on Se, 10% on Au", "1.51: up, empty, 66% on Mo, 23% on Se, 11% on Au", "1.67: down, empty, 65% on Mo, 24% on Se, 10% on Au", "1.80: down, empty, 63% on Mo, 27% on Se, 10% on Au"], "r²SCAN+rVV10 with spin–orbit coupling": ["0.69: filled", "1.01: empty", "1.11: empty", "1.26: empty"]}, "nearest_atoms": ["Au 0.00 0.00 1.91", "Mo 0.01 -1.91 -0.03", "Mo 1.70 0.89 -0.06", "Mo -1.70 0.91 -0.07", "Se 1.63 2.77 1.62", "Se -1.64 2.77 1.62", "Se -1.63 -2.83 1.64", "Se 1.64 -2.83 1.64", "Se -3.27 -0.03 1.64", "Se 3.28 -0.04 1.65", "Se 0.00 -0.01 -1.66"]}, {"charge": -1, "method": "HSE06", "net_spin_μB": 2, "structure": "One Au lies 0.25 Å outwards from a site of Se, with 3 Mo at 2.75 Å.", "largest_moments_μB": ["Mo 0.66", "Mo 0.66", "Mo 0.65", "Au 0.17", "Mo -0.13", "Mo -0.13", "Mo -0.13"], "Bader_charges_e": ["Au -0.31"], "one_electron_levels_in_the_gap_eV": {"HSE06": ["0.84 (×2): up, filled, 64% on Mo, 25% on Se, 11% on Au"], "r²SCAN+rVV10 with spin–orbit coupling": ["0.84: filled", "0.92: filled", "1.44: empty"]}, "charge_correction_eV": 0.7, "nearest_atoms": ["Au 0.00 0.00 1.87", "Mo 0.00 -1.95 -0.07", "Mo 1.69 0.98 -0.07", "Mo -1.69 0.98 -0.07", "Se 1.63 -2.82 1.63", "Se 3.26 0.00 1.63", "Se -3.26 0.00 1.63", "Se -1.63 -2.82 1.63", "Se -1.63 2.82 1.63", "Se 1.63 2.82 1.63", "Se 0.00 0.00 -1.65"], "next_states_found": [{"higher_by_eV": {"HSE06": 0.16}, "net_spin_μB": 0, "structure": "One Au lies 0.25 Å outwards from a site of Se, with 3 Mo at 2.73 (×2) and 2.80 Å. Its moments are opposed (a broken-symmetry state), so this isn't a true gap between multiplets."}]}], "run_times": ["r²SCAN+rVV10 single point in our DFT code (48 atoms): 16 s on 4 vCPUs (AMD EPYC).", "r²SCAN+rVV10 rough relaxations of the search, up to eight in turn, in our DFT code, 16 runs (48 atoms): 28 to 2,225 s each on 4 vCPUs (AMD EPYC, Intel Xeon).", "relaxations with a learned potential, and not DFT (48 atoms): 8 s on one shared H100.", "relaxations with the learned potential PET-MAD, and not DFT (48 atoms): 71 s on 16 vCPUs (AMD EPYC).", "r²SCAN+rVV10 single point in our DFT code, 6 runs (108 atoms): 37 to 163 s each on 16 vCPUs (AMD EPYC).", "r²SCAN+rVV10 relaxation in our DFT code, 9 runs (108 atoms): 69 to 383 s each on 16 vCPUs (AMD EPYC, Intel Xeon).", "HSE06 single point in our DFT code (108 atoms): 18 s on one H200.", "HSE06 relaxation in our DFT code, 5 runs (108 atoms): 13 to 24 s each on one H200.", "HSE06 relaxation in our DFT code (108 atoms): 24 s on one H100.", "HSE06 search for a lower electronic state in our DFT code, 4 runs (108 atoms): 45 to 64 s each on one H200.", "r²SCAN+rVV10 search for a lower electronic state in our DFT code, 5 runs (108 atoms): 414 to 2,137 s each on 16 vCPUs (AMD EPYC, Intel Xeon).", "screened hybrid single point in our DFT code (108 atoms): 23 s on one H200.", "screened hybrid single point with a search for a lower electronic state in our DFT code, 4 runs (108 atoms): 43 to 135 s each on one H200.", "rev-vdW-DF2 single point in our DFT code (108 atoms): 30 s on 16 vCPUs (AMD EPYC).", "rev-vdW-DF2 relaxation with a search for a lower electronic state in our DFT code, 4 runs (108 atoms): 82 to 278 s each on 16 vCPUs (AMD EPYC).", "r²SCAN+rVV10 spin–orbit single point in our DFT code (108 atoms): 14 s on one H200.", "r²SCAN+rVV10 spin–orbit single point with a search for a lower electronic state in our DFT code, 4 runs (108 atoms): 19 to 49 s each on one H200."]}